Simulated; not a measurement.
{"material": "amorphous SiO₂/largely crystalline HfO₂ with an oxide layer of 50% Mg and 50% Rb", "family": "dipole layers between amorphous silica and largely crystalline hafnia", "design": {"dopant": "Rb", "codopant": "Mg", "share": 50}, "added_cations_1e14_per_cm2": {"Mg": 3.63, "Rb": 3.63}, "method": "Learned potentials made this structure. NEP89 quenched the two films, and PET-MAD relaxed them, and then, with every mass set to 25 u, melted the middle of the stack at 5000 K, held it at 3200 K for 4.5 ps, cooled it to 1400 K in 9 ps and then to 100 K, and relaxed it. r²SCAN at 500 eV (PAW, Γ point, dipole correction) then relaxed it for up to 12 steps, towards 0.12 eV/Å. Atoms tagged 0 stayed where the potentials put them, and those tagged 2 moved as one body. The undoped stacks' and crystalline oxides' values were calculated beforehand in the DFT code, with the same PAW files. A threshold shift is the vacuum step of a blank, which is the same stack with a layer of HfO₂, less this stack's.", "check_against_measurements": "This method missed its check: for six elements, differences between mean shifts were 0.32 V off, where 0.25 was allowed and predicting no change gives 0.44. That supports a large change's direction, and not its size. The other quantities are unchecked. No measured shift was compared for Rb.", "limits": "There is no silicon channel, gate metal or fixed charge, and the layer was put at the interface by hand. The potentials have no explicit long-range electrostatics. PET-MAD's energies favour large dipoles more than r²SCAN's do, so it probably exaggerates differences between layers. The slab's free faces can set its gap. The melt's height is fixed by an assumed volume for each oxide, which the added thickness mostly repeats.", "note": "This is one small glass. Its step scatters from glass to glass by 0.6 to 1.2 V, depending on the layer, so only the mean of many is a prediction. A state's shares are as the DFT code divides it among the atoms, and another division would give other shares.", "zero_of_the_shifts": "The blank only adds HfO₂ to HfO₂, which should shift nothing, yet its vacuum step lies 0.26 ± 0.05 V from that of the stack with no layer, for an unknown cause. So the zero of these shifts is unsure by about that much, and those from the blank were mostly more negative than the measured ones.", "threshold_shift_of_all_cells_V": {"mean": -1.329, "standard_error": 0.092, "cells": 126, "mean_from_the_stack_with_no_layer": -1.071}, "r2SCAN": {"vacuum_step_hafnia_less_silica_eV": -2.391, "slab_gap_eV": 2.807, "highest_filled_state_shares": {"O": 0.93, "Si": 0.03, "Hf": 0.0, "Mg": 0.01, "Rb": 0.03}, "lowest_empty_state_shares": {"O": 0.4, "Si": 0.0, "Hf": 0.6, "Mg": 0.0, "Rb": 0.0}, "threshold_shift_V": 0.614, "largest_force_left_eV_per_angstrom": 0.092, "dopants": {"Mg": {"effective_coordination_number": 4.06, "oxygen_bond_angstrom": 1.981, "share_of_its_oxygens_on_Si": 0.47, "share_of_its_oxygens_on_Hf": 0.6}, "Rb": {"effective_coordination_number": 6.14, "oxygen_bond_angstrom": 2.896, "share_of_its_oxygens_on_Si": 0.74, "share_of_its_oxygens_on_Hf": 0.35}}, "Si_O_Si_bridges": 42, "oxygens_on_one_Si": 12, "O_O_bonds": 0}, "structure_from_the_learned_potentials": {"cell_angstrom": [10.5, 10.5, 29.0], "elements": "O O Si O Si Si Si O O O O Si O O O O O O O Si O Si O Si O Si Si O O Si O Si O O O O O Si O O Si O Si Si O O Si O O O O Si Si O O O Si O Si O O O O O O O O Si O Si Si O O O O O Hf O O Hf Hf Hf O O Hf O O O O O Hf O O Hf Hf Hf Hf O O O O O Hf O Hf O O O Hf O O O O O O O Hf Hf Hf Hf Hf O Hf Hf O O O O O O Hf O O Hf O O O Hf O O Hf O O O Mg O Rb Rb Mg Rb O Mg O Rb O Mg O O", "tags": "10101110010010010110101010010010010000111011101000000100111001110110001011212111111121122221121212111121122121122222111111212111111121111221111111111111111111", "positions_angstrom": [[3.746, 1.454, 10.001], [4.858, 1.587, 7.622], [4.927, 6.769, 9.51], [4.294, 5.002, 6.7], [1.035, 5.818, 16.242], [0.85, 3.311, 11.072], [4.151, 9.953, 13.391], [9.667, 4.363, 6.105], [8.791, 8.791, 8.248], [10.231, 3.028, 9.921], [9.619, 6.216, 7.768], [8.195, 3.984, 6.725], [4.223, 5.666, 10.411], [8.882, 0.385, 5.153], [7.023, 5.058, 6.369], [10.214, 4.923, 16.556], [2.601, 3.229, 5.889], [2.215, 9.94, 10.667], [7.658, 2.208, 10.333], [2.325, 1.642, 5.99], [0.034, 8.596, 12.508], [7.65, 1.052, 5.999], [1.614, 1.937, 11.471], [9.894, 7.629, 8.504], [5.373, 9.03, 12.699], [5.708, 5.776, 6.957], [1.197, 8.036, 6.229], [9.493, 6.275, 12.49], [0.794, 8.129, 7.826], [0.125, 5.529, 6.674], [5.723, 7.885, 10.379], [8.999, 10.402, 8.254], [2.305, 1.253, 7.593], [3.78, 0.751, 12.448], [0.942, 1.291, 5.247], [7.701, 0.554, 7.551], [5.988, 5.991, 8.545], [3.509, 1.893, 8.499], [6.758, 10.323, 10.873], [7.904, 8.216, 11.848], [3.009, 5.311, 11.494], [0.524, 9.231, 5.376], [6.435, 8.84, 11.461], [2.77, 0.817, 11.133], [10.499, 3.782, 12.399], [8.339, 3.732, 8.322], [9.47, 7.696, 11.704], [3.242, 3.494, 8.509], [4.696, 9.592, 7.065], [5.389, 7.23, 6.295], [7.774, 2.646, 5.946], [4.857, 0.524, 6.364], [4.173, 8.086, 6.973], [8.356, 4.53, 11.001], [3.883, 7.493, 8.467], [3.593, 0.827, 5.38], [8.652, 3.409, 9.856], [2.794, 9.088, 13.54], [9.137, 4.7, 12.452], [1.544, 5.079, 7.334], [6.196, 0.616, 5.466], [8.631, 0.902, 12.428], [1.848, 4.476, 10.644], [9.943, 7.486, 10.138], [0.556, 6.672, 5.608], [9.188, 0.252, 9.823], [2.409, 6.702, 11.966], [10.387, 0.167, 5.733], [2.803, 8.039, 6.112], [2.924, 4.26, 7.104], [8.089, 0.754, 10.912], [10.269, 0.291, 7.344], [5.071, 2.729, 20.548], [8.465, 1.106, 21.114], [6.075, 4.486, 22.023], [3.186, 0.979, 19.293], [1.8, 6.233, 23.0], [4.911, 6.203, 20.62], [2.058, 2.47, 17.323], [0.991, 6.297, 19.517], [5.303, 7.438, 18.068], [8.848, 0.636, 14.385], [7.365, 1.582, 15.623], [8.514, 7.9, 21.027], [9.485, 0.984, 22.778], [7.593, 2.47, 19.136], [9.517, 10.361, 17.54], [6.073, 0.986, 22.03], [8.271, 2.734, 23.124], [3.13, 7.984, 22.961], [6.963, 6.239, 21.405], [5.694, 0.587, 17.54], [3.113, 4.173, 19.234], [1.8, 9.73, 23.003], [4.098, 8.007, 21.171], [6.964, 2.735, 21.405], [1.557, 2.591, 19.289], [8.269, 6.228, 23.12], [7.209, 8.293, 17.368], [10.054, 2.467, 18.175], [6.948, 6.842, 19.384], [0.478, 8.283, 19.289], [9.487, 4.484, 22.765], [2.281, 4.906, 15.661], [6.565, 2.428, 17.206], [3.126, 0.982, 22.951], [0.048, 2.726, 22.061], [0.471, 4.31, 19.649], [6.963, 9.736, 21.408], [8.412, 4.455, 20.855], [2.41, 6.321, 21.059], [8.269, 9.73, 23.131], [0.048, 6.232, 22.064], [0.047, 9.73, 22.073], [6.073, 7.986, 22.032], [0.76, 4.479, 23.838], [4.052, 4.426, 21.089], [4.102, 0.974, 21.133], [6.193, 9.833, 16.044], [9.066, 4.234, 18.659], [3.39, 4.405, 17.262], [4.877, 8.394, 16.427], [9.485, 7.984, 22.773], [8.533, 8.038, 18.87], [3.128, 4.486, 22.95], [3.572, 8.175, 19.101], [0.762, 7.155, 15.445], [2.602, 9.667, 21.139], [7.786, 4.076, 17.078], [4.683, 2.929, 16.803], [0.451, 0.937, 16.638], [9.51, 6.228, 18.824], [0.76, 0.984, 23.847], [9.094, 0.909, 19.178], [2.086, 10.292, 17.194], [4.848, 5.716, 17.346], [1.797, 6.075, 17.739], [1.799, 2.731, 22.998], [0.759, 7.979, 23.845], [5.082, 9.734, 20.593], [1.992, 9.641, 19.096], [0.609, 0.73, 19.643], [7.727, 9.58, 14.791], [2.554, 2.69, 21.165], [1.875, 8.448, 11.707], [8.32, 4.32, 13.766], [2.255, 2.66, 14.107], [4.068, 6.628, 14.265], [9.01, 3.788, 15.493], [8.432, 6.98, 15.062], [3.614, 4.413, 12.654], [3.717, 1.118, 17.367], [7.783, 9.833, 19.542], [5.821, 3.019, 12.362], [9.985, 2.135, 15.324], [1.003, 8.684, 14.314], [4.772, 0.057, 14.765], [0.114, 10.282, 14.987]]}, "structure_after_r2SCAN": {"cell_angstrom": [10.5, 10.5, 29.0], "elements": "O O Si O Si Si Si O O O O Si O O O O O O O Si O Si O Si O Si Si O O Si O Si O O O O O Si O O Si O Si Si O O Si O O O O Si Si O O O Si O Si O O O O O O O O Si O Si Si O O O O O Hf O O Hf Hf Hf O O Hf O O O O O Hf O O Hf Hf Hf Hf O O O O O Hf O Hf O O O Hf O O O O O O O Hf Hf Hf Hf Hf O Hf Hf O O O O O O Hf O O Hf O O O Hf O O Hf O O O Mg O Rb Rb Mg Rb O Mg O Rb O Mg O O", "tags": "10101110010010010110101010010010010000111011101000000100111001110110001011212111111121122221121212111121122121122222111111212111111121111221111111111111111111", "positions_angstrom": [[3.707, 1.446, 10.006], [4.858, 1.587, 7.622], [4.893, 6.73, 9.504], [4.294, 5.002, 6.7], [0.858, 5.797, 16.202], [0.782, 3.286, 11.06], [4.046, 9.926, 13.376], [9.667, 4.363, 6.105], [8.791, 8.791, 8.248], [10.166, 2.952, 9.93], [9.619, 6.216, 7.768], [8.195, 3.984, 6.725], [4.165, 5.605, 10.365], [8.882, 0.385, 5.153], [7.023, 5.058, 6.369], [10.046, 4.891, 16.533], [2.601, 3.229, 5.889], [2.129, 9.928, 10.631], [7.582, 2.161, 10.264], [2.325, 1.642, 5.99], [-0.053, 8.57, 12.502], [7.65, 1.052, 5.999], [1.562, 1.926, 11.467], [9.894, 7.629, 8.504], [5.295, 9.026, 12.703], [5.708, 5.776, 6.957], [1.197, 8.036, 6.229], [9.406, 6.243, 12.464], [0.794, 8.129, 7.826], [0.125, 5.529, 6.674], [5.651, 7.826, 10.423], [8.999, 10.402, 8.254], [2.305, 1.253, 7.593], [3.689, 0.721, 12.431], [0.942, 1.291, 5.247], [7.701, 0.554, 7.551], [5.988, 5.991, 8.545], [3.509, 1.893, 8.499], [6.684, 10.282, 10.839], [7.829, 8.187, 11.847], [2.92, 5.287, 11.429], [0.524, 9.231, 5.376], [6.361, 8.816, 11.466], [2.699, 0.796, 11.104], [10.429, 3.766, 12.385], [8.339, 3.732, 8.322], [9.395, 7.669, 11.689], [3.242, 3.494, 8.509], [4.696, 9.592, 7.065], [5.389, 7.23, 6.295], [7.774, 2.646, 5.946], [4.857, 0.524, 6.364], [4.173, 8.086, 6.973], [8.29, 4.484, 10.97], [3.883, 7.493, 8.467], [3.593, 0.827, 5.38], [8.601, 3.358, 9.839], [2.695, 9.052, 13.515], [9.056, 4.668, 12.416], [1.544, 5.079, 7.334], [6.196, 0.616, 5.466], [8.519, 0.897, 12.392], [1.752, 4.458, 10.587], [9.916, 7.473, 10.14], [0.556, 6.672, 5.608], [9.158, 0.226, 9.834], [2.339, 6.69, 11.888], [10.387, 0.167, 5.733], [2.803, 8.039, 6.112], [2.924, 4.26, 7.104], [8.012, 0.719, 10.869], [10.269, 0.291, 7.344], [4.892, 2.707, 20.464], [8.283, 1.089, 21.028], [5.894, 4.467, 21.933], [3.02, 0.956, 19.204], [1.619, 6.213, 22.909], [4.732, 6.177, 20.542], [1.893, 2.445, 17.241], [0.788, 6.286, 19.459], [5.128, 7.436, 17.968], [8.708, 0.588, 14.332], [7.201, 1.49, 15.585], [8.336, 7.878, 20.944], [9.304, 0.964, 22.687], [7.417, 2.47, 19.058], [9.318, 10.355, 17.461], [5.892, 0.966, 21.94], [8.09, 2.714, 23.034], [2.948, 7.965, 22.871], [6.782, 6.219, 21.314], [5.539, 0.569, 17.512], [2.954, 4.138, 19.147], [1.619, 9.71, 22.913], [3.922, 7.983, 21.087], [6.782, 2.715, 21.315], [1.388, 2.58, 19.204], [8.088, 6.209, 23.03], [7.053, 8.292, 17.283], [9.898, 2.452, 18.117], [6.762, 6.849, 19.3], [0.292, 8.276, 19.22], [9.306, 4.465, 22.674], [2.097, 4.896, 15.597], [6.386, 2.398, 17.121], [2.944, 0.962, 22.86], [-0.133, 2.706, 21.971], [0.295, 4.296, 19.576], [6.782, 9.716, 21.318], [8.232, 4.449, 20.778], [2.234, 6.293, 20.977], [8.087, 9.71, 23.04], [-0.134, 6.212, 21.974], [-0.134, 9.71, 21.982], [5.891, 7.966, 21.941], [0.579, 4.46, 23.747], [3.87, 4.404, 21.006], [3.924, 0.953, 21.044], [6.083, 9.835, 15.995], [8.897, 4.223, 18.558], [3.224, 4.389, 17.18], [4.736, 8.384, 16.331], [9.304, 7.965, 22.683], [8.365, 8.025, 18.786], [2.946, 4.466, 22.859], [3.396, 8.158, 19.017], [0.558, 7.135, 15.416], [2.425, 9.646, 21.053], [7.617, 4.035, 16.983], [4.518, 2.916, 16.702], [0.288, 0.913, 16.574], [9.322, 6.213, 18.762], [0.578, 0.965, 23.756], [8.924, 0.902, 19.099], [1.924, 10.253, 17.118], [4.67, 5.714, 17.248], [1.616, 6.048, 17.696], [1.618, 2.712, 22.907], [0.578, 7.959, 23.754], [4.906, 9.713, 20.504], [1.825, 9.617, 19.009], [0.442, 0.708, 19.552], [7.59, 9.535, 14.716], [2.375, 2.668, 21.081], [1.771, 8.432, 11.665], [8.194, 4.288, 13.703], [2.177, 2.614, 14.081], [3.967, 6.578, 14.198], [8.872, 3.766, 15.427], [8.214, 6.932, 14.963], [3.489, 4.383, 12.606], [3.559, 1.083, 17.271], [7.621, 9.812, 19.475], [5.648, 3.012, 12.074], [9.813, 2.105, 15.282], [0.892, 8.662, 14.294], [4.628, 0.054, 14.756], [-0.023, 10.256, 14.938]]}, "run_times": ["melt and quench of 2 cells with the learned potential PET-MAD, 64 runs (158 atoms): 4,064 to 5,571 s each on 4 vCPUs (AMD EPYC).", "r²SCAN relaxation, 126 runs (158 atoms): 115 to 1,168 s each on 16 vCPUs (AMD EPYC, Intel Xeon).", "HSE06 single point, 4 runs (158 atoms): 514 to 966 s each on 16 vCPUs (AMD EPYC, Intel Xeon)."]}